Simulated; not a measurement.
{"formula": "Ni9Ge2S2", "space_group": "I-4m2", "property": "electric field gradients and quadrupole couplings", "method": {"name": "r²SCAN", "program": "our DFT code", "known_error": "In our tests on 74 crystals, 83 quadrupole couplings of various elements lay typically 10% from the measured ones, and within 25% four times in five, though small ones can be far off."}, "notes": ["The gradients are for atoms at rest. Vzz is the tensor's principal value of largest size. A coupling is the size of eQVzz/h, for the isotope's tabulated quadrupole moment Q (Stone, IAEA, INDC(NDS)-0833, 2021). A site's number counts its element's sites in the structure's order."], "caution": "Some of these results are doubtful; see the notes after them.", "values": {"sites": {"Ni1": {"Vzz_1e21_V_per_m2": -0.33, "asymmetry": 0.0, "isotope": "61Ni", "quadrupole_coupling_size_MHz": 1.3, "highest_NQR_line_MHz": 0.649}, "Ni2": {"Vzz_1e21_V_per_m2": -2.32, "asymmetry": 0.15, "isotope": "61Ni", "quadrupole_coupling_size_MHz": 9.08, "highest_NQR_line_MHz": 4.56}, "Ni3": {"Vzz_1e21_V_per_m2": -4.83, "asymmetry": 0.01, "isotope": "61Ni", "quadrupole_coupling_size_MHz": 18.9, "highest_NQR_line_MHz": 9.45}, "Ni4": {"Vzz_1e21_V_per_m2": 1.99, "asymmetry": 0.5, "isotope": "61Ni", "quadrupole_coupling_size_MHz": 7.8, "highest_NQR_line_MHz": 4.06}, "Ni5": {"Vzz_1e21_V_per_m2": -3.7, "asymmetry": 0.11, "isotope": "61Ni", "quadrupole_coupling_size_MHz": 14.5, "highest_NQR_line_MHz": 7.26}, "Ge": {"Vzz_1e21_V_per_m2": -0.94, "asymmetry": 0.41, "isotope": "73Ge", "quadrupole_coupling_size_MHz": 4.47, "highest_NQR_line_MHz": 0.735}, "S": {"Vzz_1e21_V_per_m2": -2.35, "asymmetry": 0.38, "Vzz_axis": "at right angles to c", "isotope": "33S", "quadrupole_coupling_size_MHz": 3.94, "highest_NQR_line_MHz": 2.02}}}, "structure": {"cell": {"a": 3.562, "c": 24.475}, "sites": [["Ni", "2a", 0, 0, 0], ["Ni", "4e", 0, 0, 0.1075], ["Ni", "4e", 0, 0, 0.2501], ["Ni", "4e", 0, 0, 0.3942], ["Ni", "4f", 0, 0.5, 0.1796], ["Ge", "4f", 0, 0.5, 0.6776], ["S", "4f", 0, 0.5, 0.0524]], "relaxed_in": "r²SCAN", "starting_structure": "a calculated one, made by putting other elements into a structure from the Materials Project or the Crystallography Open Database and relaxing it with the learned potential PET-OMat"}, "ground_state": {"method": "r²SCAN", "program": "our DFT code", "energy_above_hull_meV_per_atom": 15, "magnetic_order": "none"}, "notes_on_the_results": {"notes": ["By Löwdin's projections, S's p orbital along the axis of Vzz holds 1.58 electrons, and the two across it 1.54 each on average. These counts move charge from anions to cations, so they compare only between sites with like neighbours, and to about 0.03 electron. In our tests an imbalance of under 0.2 electron followed the gradient poorly.", "The gradient at Ni1, Ni2, Ni3, Ni4 and Ni5 is less sure than the known error says. In our repeats of gradients over 0.3 × 10²¹ V/m² that passed our other checks, our DFT code's and VASP's sizes differed by over a quarter at 17 of 48 sites of Ni and 12 of 44 of Ir, against 4% of all others.", "At Ni1, Ni2, Ni3, Ni4, Ni5 and Ge, a coarser mesh of k-points may change the gradient by up to a quarter, or by 0.04 × 10²¹ V/m² where it is small."]}, "run_times": {"this_property": ["Our DFT code, r²SCAN single point with electric field gradients (13 atoms, 1,323 k-points): 29 s on 16 vCPUs (AMD EPYC).", "Our DFT code, r²SCAN single point with electric field gradients (13 atoms, 675 k-points): 60 s on 4 vCPUs (AMD EPYC).", "Our DFT code, r²SCAN single point (13 atoms, 675 k-points): 77 s on 4 vCPUs (AMD EPYC).", "Together these used 17 vCPU-minutes."]}}